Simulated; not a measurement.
{"material": "amorphous Dy₀.₇Y₀.₃O₁.₅ on GaN", "family": "amorphous insulators on GaN and silicon carbide", "design": {"channel": "GaN", "host": "Dy", "guest": "Y", "share": 0.3, "nitrogen": 0}, "what": "one cell of amorphous Dy₀.₇Y₀.₃O₁.₅", "formula": "Dy28Y12O60", "method": "Quenched from the melt with the learned potential PET-MAD, which also gave the vibrations, and relaxed with its cell in r²SCAN (our DFT code). The gap with vibrations is from one snapshot, so its difference from the gap at rest is noisy. A gap is at Γ. It passes over one filled level for every 20 anions, and up to as many empty ones that are spread over fewer than ten atoms. The optical permittivity is from r²SCAN in VASP.", "check_against_measurements": {"summary": "Barriers for holes were compared with 18 photoemission values from three groups, mostly of simple oxides on GaN. A change of insulator within one group's values was 0.63 eV off, against 1.03 eV for predicting no change, but among the metal oxides alone it was hardly better than predicting no change. Barriers for electrons failed the same check (1.6 eV off, no better than no change), and oxynitrides, the interface's own dipole and the other properties are unchecked.", "properties": {"barrier for holes": {"bar": "missed, with an error in a change of 0.63 eV, where 0.5 was allowed and predicting no change gives 1.03", "least_change_taken_as_resolved": "0.65 eV"}}, "failed": {"barrier for electrons": "an error in a change of 1.63 eV, against a bar of 0.50 and 1.60 for predicting no change"}}, "known_limit": "Against 12 measured cases on GaN and SiC, ten of this method's conduction edges were within about 0.8 eV, as often high as low. MgO's was about 3 eV too low, and that of an oxide of Al and Ti 1.5 eV too high. So a change in the barrier for electrons between insulators was no better than predicting none. Where our DFT code holds a lanthanide's 4f shell in the core, it uses pslibrary's PAW files with an added f projector. That projector was set by agreement with VASP, so a repeat in VASP isn't wholly independent.", "caveats": ["The learned potential treated Dy as Y. DFT has Dy with its 4f shell in the core, so the edges leave out any 4f levels.", "By our own rule, a cell is partly crystallised if its cations' strongest Bragg peak is over half a perfect crystal's. Glassy ones have 0.15 to 0.4 of it, and some lie between.", "The hybrid's gaps of these glasses can miss those of real films by about 2 eV either way. Silica's is 9.9 eV against a measured 8.9 (Afanas'ev and Stesmans, 2000), and MgO's barriers on GaN are 2.3 eV for holes and 0.1 for electrons, against a measured 1.2 and 2.8 (Supardan and colleagues, 2019)."], "quench_ps": 13.8, "partly_crystallised": false, "density_g_cm3": 7.034, "optical_permittivity_zz": 3.732, "gap_ev": {"r2scan": 3.778, "hse06": 4.752, "dielectric_dependent_pbe0": 5.64, "dielectric_dependent_pbe0_with_vibrations": 5.508}, "cations": {"Dy": {"anions_around": 6.107, "median_bond_angstrom": 2.275}, "Y": {"anions_around": 5.75, "median_bond_angstrom": 2.259}}, "largest_force_left_ev_angstrom": 0.039, "structure_from_learned_potential": {"lattice_angstrom": [[11.607, 0.0, 0.0], [0.0, 11.607, 0.0], [0.0, 0.0, 11.607]], "sites_fractional": [["Dy", 0.733, 0.3004, 0.3857], ["O", 0.0889, 0.6444, 0.3671], ["O", 0.2654, 0.4731, 0.8063], ["Y", 0.2725, 0.5733, 0.3937], ["Dy", 0.9782, 0.9425, 0.0776], ["Dy", 0.7666, 0.067, 0.2201], ["Y", 0.2328, 0.3043, 0.2729], ["Dy", 0.0523, 0.6385, 0.6035], ["O", 0.8087, 0.1146, 0.3985], ["O", 0.1424, 0.2871, 0.7137], ["O", 0.985, 0.9704, 0.8516], ["Dy", 0.4663, 0.6034, 0.1488], ["O", 0.0827, 0.4576, 0.5329], ["Y", 0.2928, 0.6123, 0.9232], ["O", 0.6134, 0.117, 0.1101], ["Dy", 0.7392, 0.7605, 0.598], ["Dy", 0.9758, 0.3474, 0.6467], ["O", 0.3765, 0.214, 0.1712], ["Dy", 0.4806, 0.0538, 0.232], ["Y", 0.4738, 0.873, 0.9223], ["O", 0.2938, 0.6998, 0.0985], ["O", 0.5614, 0.8098, 0.7551], ["Y", 0.7647, 0.5031, 0.162], ["O", 0.6541, 0.9219, 0.9663], ["Y", 0.5097, 0.9842, 0.6433], ["Dy", 0.1661, 0.883, 0.8402], ["O", 0.6433, 0.9135, 0.5212], ["O", 0.9712, 0.0946, 0.2177], ["Dy", 0.9712, 0.468, 0.3705], ["Dy", 0.9114, 0.142, 0.8474], ["Dy", 0.0097, 0.9518, 0.6432], ["O", 0.8789, 0.7929, 0.9937], ["Y", 0.9752, 0.8082, 0.3516], ["O", 0.3738, 0.097, 0.5633], ["Dy", 0.2768, 0.1338, 0.0342], ["Dy", 0.4426, 0.3855, 0.8468], ["O", 0.4928, 0.559, 0.773], ["Dy", 0.253, 0.4227, 0.6231], ["O", 0.301, 0.2455, 0.8934], ["O", 0.6116, 0.9198, 0.2539], ["Dy", 0.6146, 0.1129, 0.9211], ["O", 0.2317, 0.4919, 0.2302], ["O", 0.0827, 0.8115, 0.1904], ["O", 0.8503, 0.8884, 0.221], ["O", 0.9655, 0.3069, 0.9154], ["Y", 0.6045, 0.5476, 0.3925], ["Dy", 0.4757, 0.2583, 0.5031], ["O", 0.3965, 0.3098, 0.6734], ["O", 0.7447, 0.0804, 0.7934], ["O", 0.7822, 0.7048, 0.7795], ["O", 0.5796, 0.6797, 0.5261], ["O", 0.9022, 0.7165, 0.5064], ["Dy", 0.7034, 0.8072, 0.1239], ["O", 0.3229, 0.3911, 0.4386], ["O", 0.451, 0.0438, 0.8233], ["Dy", 0.2579, 0.9865, 0.4721], ["Dy", 0.1096, 0.6129, 0.1561], ["O", 0.571, 0.4582, 0.2184], ["O", 0.2631, 0.6152, 0.5845], ["O", 0.9514, 0.5159, 0.179], ["O", 0.1064, 0.5686, 0.9679], ["O", 0.9689, 0.5216, 0.7309], ["O", 0.0605, 0.7744, 0.7331], ["O", 0.3254, 0.7765, 0.8335], ["O", 0.7661, 0.5544, 0.9758], ["O", 0.3983, 0.857, 0.5471], ["Dy", 0.7613, 0.0707, 0.5788], ["O", 0.6621, 0.6626, 0.2289], ["Dy", 0.7988, 0.8889, 0.847], ["Dy", 0.553, 0.2952, 0.1368], ["O", 0.7835, 0.4886, 0.3557], ["Dy", 0.006, 0.1528, 0.3927], ["O", 0.6003, 0.1478, 0.5973], ["Dy", 0.5185, 0.8222, 0.3988], ["O", 0.9415, 0.1368, 0.6461], ["O", 0.3946, 0.9759, 0.0721], ["O", 0.8312, 0.9109, 0.6577], ["Dy", 0.4257, 0.7004, 0.6592], ["O", 0.7728, 0.3003, 0.1891], ["O", 0.0595, 0.9444, 0.4582], ["Y", 0.2928, 0.1573, 0.7258], ["O", 0.0413, 0.3116, 0.2913], ["O", 0.8603, 0.0954, 0.0268], ["O", 0.1985, 0.144, 0.3831], ["O", 0.5711, 0.2924, 0.9472], ["Y", 0.9226, 0.6183, 0.8896], ["O", 0.1911, 0.9956, 0.6943], ["O", 0.4137, 0.4927, 0.0058], ["Dy", 0.2614, 0.8683, 0.1603], ["O", 0.1479, 0.2647, 0.0789], ["O", 0.5652, 0.1989, 0.3299], ["Dy", 0.9577, 0.2595, 0.1177], ["O", 0.5452, 0.718, 0.0153], ["O", 0.9002, 0.3162, 0.4804], ["O", 0.166, 0.969, 0.0186], ["Y", 0.1426, 0.3667, 0.9069], ["O", 0.6039, 0.3911, 0.4864], ["O", 0.4327, 0.6535, 0.3347], ["Y", 0.6305, 0.6345, 0.8687], ["O", 0.357, 0.925, 0.3179]]}, "structure_after_r2scan": {"lattice_angstrom": [[11.586, 0.189, 0.029], [0.189, 11.714, 0.008], [0.029, 0.008, 11.444]], "sites_fractional": [["Dy", 0.7356, 0.3013, 0.3852], ["O", 0.0901, 0.6496, 0.3717], ["O", 0.2655, 0.4714, 0.8092], ["Y", 0.2706, 0.5705, 0.3917], ["Dy", 0.9804, 0.9429, 0.0758], ["Dy", 0.7657, 0.0645, 0.2213], ["Y", 0.2269, 0.3024, 0.2711], ["Dy", 0.0527, 0.6404, 0.6013], ["O", 0.8091, 0.1168, 0.4002], ["O", 0.1443, 0.2902, 0.7125], ["O", 0.9857, 0.97, 0.8543], ["Dy", 0.4717, 0.6068, 0.1488], ["O", 0.0823, 0.4581, 0.5319], ["Y", 0.2949, 0.6108, 0.924], ["O", 0.6127, 0.1156, 0.1102], ["Dy", 0.7395, 0.761, 0.5974], ["Dy", 0.9769, 0.352, 0.6496], ["O", 0.3763, 0.2138, 0.17], ["Dy", 0.4813, 0.0543, 0.2338], ["Y", 0.4744, 0.8723, 0.9222], ["O", 0.2939, 0.6989, 0.1013], ["O", 0.5616, 0.8074, 0.7527], ["Y", 0.7615, 0.5033, 0.164], ["O", 0.6557, 0.9182, 0.9657], ["Y", 0.5086, 0.9816, 0.6414], ["Dy", 0.1706, 0.8855, 0.8374], ["O", 0.6431, 0.9124, 0.5186], ["O", 0.9707, 0.0907, 0.2183], ["Dy", 0.9705, 0.4692, 0.3691], ["Dy", 0.9086, 0.1413, 0.8451], ["Dy", 0.0115, 0.9532, 0.6414], ["O", 0.8855, 0.7905, 0.9947], ["Y", 0.976, 0.8125, 0.3528], ["O", 0.3739, 0.0978, 0.5587], ["Dy", 0.2799, 0.1326, 0.0323], ["Dy", 0.4443, 0.385, 0.846], ["O", 0.4903, 0.5592, 0.7746], ["Dy", 0.253, 0.4241, 0.6234], ["O", 0.3033, 0.2484, 0.894], ["O", 0.6135, 0.9184, 0.2527], ["Dy", 0.6114, 0.1087, 0.9203], ["O", 0.2145, 0.4875, 0.2337], ["O", 0.0853, 0.8156, 0.1915], ["O", 0.8502, 0.8887, 0.2194], ["O", 0.9647, 0.3051, 0.9111], ["Y", 0.6005, 0.544, 0.3979], ["Dy", 0.4758, 0.2563, 0.5001], ["O", 0.3971, 0.3087, 0.6729], ["O", 0.7452, 0.0759, 0.7928], ["O", 0.7859, 0.706, 0.7802], ["O", 0.5799, 0.68, 0.528], ["O", 0.9018, 0.7169, 0.5044], ["Dy", 0.7064, 0.8056, 0.124], ["O", 0.3235, 0.3884, 0.4368], ["O", 0.4485, 0.0425, 0.8245], ["Dy", 0.2576, 0.9875, 0.4725], ["Dy", 0.1061, 0.6203, 0.1576], ["O", 0.572, 0.4579, 0.2214], ["O", 0.2635, 0.6134, 0.5839], ["O", 0.9444, 0.5356, 0.1824], ["O", 0.1075, 0.5682, 0.9701], ["O", 0.9738, 0.5247, 0.7335], ["O", 0.0695, 0.7816, 0.7247], ["O", 0.3285, 0.7747, 0.8332], ["O", 0.763, 0.5568, 0.9771], ["O", 0.3983, 0.858, 0.5466], ["Dy", 0.7596, 0.0679, 0.5798], ["O", 0.6542, 0.6646, 0.2319], ["Dy", 0.8041, 0.8871, 0.8469], ["Dy", 0.5516, 0.2952, 0.1382], ["O", 0.781, 0.4871, 0.3593], ["Dy", 0.0038, 0.1548, 0.3948], ["O", 0.596, 0.1438, 0.6008], ["Dy", 0.5195, 0.8181, 0.395], ["O", 0.9399, 0.1361, 0.6456], ["O", 0.3977, 0.9748, 0.0746], ["O", 0.8339, 0.9081, 0.655], ["Dy", 0.423, 0.7013, 0.6575], ["O", 0.7731, 0.3029, 0.1877], ["O", 0.0606, 0.9473, 0.4559], ["Y", 0.2943, 0.1599, 0.7244], ["O", 0.033, 0.3104, 0.2865], ["O", 0.8578, 0.0952, 0.0269], ["O", 0.1964, 0.1453, 0.3822], ["O", 0.5723, 0.2884, 0.946], ["Y", 0.9221, 0.6159, 0.897], ["O", 0.1925, 0.0004, 0.6934], ["O", 0.4168, 0.4914, 0.0095], ["Dy", 0.2634, 0.869, 0.1615], ["O", 0.1457, 0.2598, 0.0782], ["O", 0.5695, 0.1995, 0.3272], ["Dy", 0.954, 0.2509, 0.1148], ["O", 0.5464, 0.7183, 0.0137], ["O", 0.9028, 0.3178, 0.4811], ["O", 0.1692, 0.9696, 0.0187], ["Y", 0.1414, 0.368, 0.9087], ["O", 0.6029, 0.3869, 0.4906], ["O", 0.4291, 0.6521, 0.3367], ["Y", 0.6307, 0.6359, 0.8636], ["O", 0.3599, 0.9254, 0.318]]}, "run_times": ["r²SCAN and HSE06 on the channel's crystal in our DFT code (4 atoms): 11 s on 16 vCPUs (Intel Xeon).", "melt, quench and vibrations of the glass with PET-MAD, 6 runs (100 atoms): 1,499 to 1,558 s each on 4 vCPUs (AMD EPYC).", "r²SCAN relaxation of the glass in our DFT code, 6 runs (100 atoms): 156 to 472 s each on 16 vCPUs (Intel Xeon).", "levels of the glass in our DFT code, once with HSE06 and twice with dielectric-dependent PBE0, 6 runs (100 atoms): 427 to 939 s each on 16 vCPUs (Intel Xeon).", "melt and quench of the insulator on the channel with PET-MAD, 10 runs (277 atoms): 1,023 to 1,332 s each on 16 vCPUs (AMD EPYC, Intel Xeon).", "r²SCAN relaxation of the stack in our DFT code, 10 runs (367 atoms): 448 to 1,410 s each on 16 vCPUs (Intel Xeon)."]}